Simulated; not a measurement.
{"formula": "CsSb2F7", "space_group": "C2/c", "property": "surface energy and band edges", "of": {"face": "(1 1 -1)", "termination": "F, with F at 0.41 Å beneath it as cut"}, "method": {"name": "r²SCAN on a slab, with HSE06 for the band edges that are marked so", "program": "dft", "known_error": "In our tests on ten faces, ionisation energies were on average 0.4 eV off in HSE06 and 0.8 in r²SCAN, and up to 1.1 and 1.7 too low (MgO), and seven faces' affinities 0.3 and 0.4 eV off on average, and up to 0.9 and 1.2; the surface energy is untested."}, "notes": ["The cut isn't flat, but goes round some atoms.", "The slab is bare and stoichiometric. A learned potential (PET-OMat) chose its cut and starting positions, from which r²SCAN relaxed it, with its middle held. A reconstruction may have been missed.", "The values leave out spin–orbit coupling.", "The remaining notes are on the crystal's structure and ground state.", "The gap of a halide in r²SCAN is typically 25 to 35% too narrow, by our tests."], "caution": "Some of these results are doubtful; see the notes after them.", "structure": {"cell": {"a": 19.306, "b": 6.877, "c": 5.516, "beta": 90.44}, "sites": [["Cs", "4c", 0.25, 0.25, 0], ["Sb", "8f", 0.0814, 0.2324, 0.5332], ["F", "4e", 0, 0.9203, 0.25], ["F", "8f", 0.0814, 0.3799, 0.8369], ["F", "8f", 0.1316, 0.0198, 0.6961], ["F", "8f", 0.1777, 0.3317, 0.4955]], "relaxed_in": "r²SCAN", "starting_structure": "a measured one from the Crystallography Open Database", "slab": {"atoms": 100, "thickness_A": 21.0, "surface_cell": {"a": 8.82, "b": 10.25, "gamma": 105.4}}}, "values": {"surface_energy_J_per_m2": 0.14, "ionisation_energy_eV": 7.05, "electron_affinity_eV": 2.21, "ionisation_energy_hse06_eV": 7.59, "electron_affinity_hse06_eV": 1.94, "gap_at_face_eV": 4.84, "tensile_surface_stress_averaged_over_directions_N_per_m": 0.2, "outer_atoms_move_out_from_slab_middle_A": {"F": -0.12}}, "ground_state": {"method": "r²SCAN", "program": "dft", "energy_above_hull_meV_per_atom": 0, "magnetic_order": "none"}, "notes_on_the_results": {"notes": ["The face is weakly bound and r²SCAN lacks long-range dispersion forces, so its surface energy may be too low.", "The cut breaks 9.2 Cs–F (3.13 to 3.20 Å) bonds per nm², besides 2.3 Sb–F (2.73 Å) contacts, for the two new faces together."]}, "run_times": {"this_property": ["The learned potential PET-OMat, first guess at the structure, which DFT may not use (20 atoms): 13 s on 4 vCPUs (AMD EPYC).", "The learned potential PET-OMat, screening and relaxations of candidate slabs, 3 runs (at most 128 atoms): from 77 s (1 face) to 16 min (15 faces) on 16 vCPUs (AMD EPYC), summing to 20 min.", "r²SCAN relaxation in a fixed cell, 8 runs (cell with vacuum): from 25 s (60 atoms, 9 k-points, 2 steps) to 85 s (100 atoms, 4 k-points, 7 steps) on 16 vCPUs, summing to 5.7 min.", "r²SCAN single point, 11 runs (cell with vacuum): from 11 s (40 atoms, 6 k-points) to 55 s (120 atoms, 8 k-points) on 16 vCPUs, summing to 5.3 min.", "r²SCAN single point, 4 runs: from 12 s (20 atoms, 36 k-points) to 39 s (40 atoms, 6 k-points, cell with vacuum) on 4 vCPUs, summing to 81 s.", "r²SCAN single point with band energies, 4 runs (cell with vacuum): from 55 s (60 atoms, 12 k-points, bands at 29 k-points) to 2.3 min (120 atoms, 8 k-points, bands at 14 k-points) on 16 vCPUs (AMD EPYC), summing to 6.3 min.", "r²SCAN single point with band energies, 2 runs (20 atoms, bands at 1 k-point): 9 s (25 k-points) and 10 s (18 k-points) on 4 vCPUs.", "HSE06 single point with band energies (20 atoms, 18 k-points, bands at 3 k-points): 25 s on 16 vCPUs (AMD EPYC).", "HSE06 single point, 4 runs (cell with vacuum): from 43 s (40 atoms, 6 k-points) to 2.4 min (80 atoms, 3 k-points) on 16 vCPUs, summing to 6.2 min.", "Together these used 12 vCPU-hours.", "These runs were for 4 cuts of its faces together."]}}